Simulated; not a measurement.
{"material": "amorphous SiO₂/largely crystalline HfO₂ with an oxide layer of 50% La and 50% Ra", "family": "dipole layers between amorphous silica and largely crystalline hafnia", "design": {"dopant": "La", "codopant": "Ra", "share": 50}, "added_cations_1e14_per_cm2": {"La": 3.63, "Ra": 3.63}, "method": "Learned potentials made this structure. NEP89 quenched the two films, and PET-MAD relaxed them, and then, with every mass set to 25 u, melted the middle of the stack at 5000 K, held it at 3200 K for 4.5 ps, cooled it to 1400 K in 9 ps and then to 100 K, and relaxed it. r²SCAN at 500 eV (PAW, Γ point, dipole correction) then relaxed it for up to 12 steps, towards 0.12 eV/Å. Atoms tagged 0 stayed where the potentials put them, and those tagged 2 moved as one body. The undoped stacks' and crystalline oxides' values were calculated beforehand in the DFT code, with the same PAW files. A threshold shift is the vacuum step of a blank, which is the same stack with a layer of HfO₂, less this stack's.", "check_against_measurements": "This method missed its check: for six elements, differences between mean shifts were 0.32 V off, where 0.25 was allowed and predicting no change gives 0.44. That supports a large change's direction, and not its size. The other quantities are unchecked. No measured shift was compared for Ra.", "limits": "There is no silicon channel, gate metal or fixed charge, and the layer was put at the interface by hand. The potentials have no explicit long-range electrostatics. PET-MAD's energies favour large dipoles more than r²SCAN's do, so it probably exaggerates differences between layers. The slab's free faces can set its gap. The melt's height is fixed by an assumed volume for each oxide, which the added thickness mostly repeats.", "note": "This is one small glass. Its step scatters from glass to glass by 0.6 to 1.2 V, depending on the layer, so only the mean of many is a prediction. A state's shares are as the DFT code divides it among the atoms, and another division would give other shares.", "zero_of_the_shifts": "The blank only adds HfO₂ to HfO₂, which should shift nothing, yet its vacuum step lies 0.26 ± 0.05 V from that of the stack with no layer, for an unknown cause. So the zero of these shifts is unsure by about that much, and those from the blank were mostly more negative than the measured ones.", "threshold_shift_of_all_cells_V": {"mean": -1.103, "standard_error": 0.084, "cells": 127, "mean_from_the_stack_with_no_layer": -0.842}, "r2SCAN": {"vacuum_step_hafnia_less_silica_eV": -1.252, "slab_gap_eV": 4.073, "highest_filled_state_shares": {"O": 0.85, "Si": 0.0, "Hf": 0.01, "La": 0.1, "Ra": 0.04}, "lowest_empty_state_shares": {"O": 0.39, "Si": 0.0, "Hf": 0.61, "La": 0.0, "Ra": 0.0}, "threshold_shift_V": -0.573, "largest_force_left_eV_per_angstrom": 0.096, "dopants": {"La": {"effective_coordination_number": 5.5, "oxygen_bond_angstrom": 2.412, "share_of_its_oxygens_on_Si": 0.38, "share_of_its_oxygens_on_Hf": 0.58}, "Ra": {"effective_coordination_number": 5.88, "oxygen_bond_angstrom": 2.821, "share_of_its_oxygens_on_Si": 0.5, "share_of_its_oxygens_on_Hf": 0.44}}, "Si_O_Si_bridges": 44, "oxygens_on_one_Si": 8, "O_O_bonds": 0}, "structure_from_the_learned_potentials": {"cell_angstrom": [10.5, 10.5, 30.0], "elements": "O Si O O O O O O Si Si O O O Si O O O Si O O Si O O O Si Si O Si Si Si Si O O O O O O Si Si O Si O Si O O O O O Si Si O O O Si O O O Si O O Si O Si O O Si Si O O O O O Hf O O O Hf O O O O O O O O O Hf O Hf O O O O O O O Hf O O O O O Hf O Hf O O O Hf O Hf Hf Hf O O O Hf O Hf Hf O O O Hf Hf O Hf O Hf O O Hf O O O Hf O Hf Hf Hf O Hf O O La O Ra Ra O O O La O La Ra O La O O Ra O O", "tags": "110000110001111101010001101100011000100010010101110001001001010101101000212111222211222212122122111221111212222212121111211221222122111112122111111111111111111111", "positions_angstrom": [[7.371, 2.546, 14.297], [0.762, 1.155, 9.399], [7.84, 9.416, 5.79], [8.157, 5.403, 7.579], [1.144, 0.239, 6.036], [3.814, 4.537, 5.777], [6.377, 8.871, 10.588], [6.724, 0.896, 9.845], [5.002, 1.686, 6.312], [2.759, 5.348, 6.74], [5.724, 2.92, 5.566], [1.896, 3.499, 14.647], [4.319, 10.393, 9.918], [4.548, 2.816, 11.532], [8.43, 2.754, 11.876], [5.574, 6.948, 12.352], [7.448, 3.324, 9.087], [9.853, 1.962, 11.85], [1.737, 1.59, 8.158], [1.69, 0.204, 10.35], [8.158, 5.497, 5.951], [0.932, 2.723, 5.838], [3.029, 6.828, 6.158], [9.202, 5.306, 9.814], [9.401, 6.673, 10.727], [9.995, 9.21, 8.842], [9.867, 8.209, 10.143], [0.978, 2.163, 14.376], [6.322, 9.556, 6.356], [4.019, 7.942, 6.774], [8.679, 4.283, 8.629], [5.396, 5.703, 10.102], [0.432, 2.668, 12.873], [1.177, 5.092, 6.638], [6.14, 9.698, 7.974], [0.122, 8.522, 5.793], [3.161, 9.696, 12.283], [4.744, 5.787, 8.636], [5.435, 4.437, 6.02], [9.903, 0.354, 8.891], [5.526, 5.46, 11.704], [5.652, 0.36, 5.695], [0.051, 3.935, 6.416], [6.746, 4.602, 12.336], [9.838, 3.474, 7.811], [5.091, 3.028, 10.049], [8.956, 8.503, 7.829], [3.305, 1.81, 11.588], [3.183, 0.189, 11.072], [6.232, 2.286, 9.172], [4.578, 7.365, 8.21], [5.369, 8.294, 5.942], [9.338, 4.465, 5.462], [6.805, 8.061, 11.951], [8.583, 6.984, 5.551], [2.973, 9.179, 6.683], [0.08, 2.254, 10.397], [1.333, 9.26, 6.64], [5.412, 1.902, 7.857], [10.16, 1.941, 15.318], [9.041, 8.372, 6.208], [7.167, 8.977, 13.206], [1.845, 1.586, 6.539], [0.087, 6.325, 11.745], [5.596, 4.886, 7.583], [7.134, 3.073, 12.814], [5.876, 10.016, 9.562], [3.397, 1.702, 6.129], [8.007, 7.046, 11.479], [3.217, 5.222, 8.322], [0.969, 8.95, 8.197], [6.674, 5.241, 5.322], [6.48, 7.771, 24.252], [4.122, 4.194, 18.974], [10.436, 6.032, 24.625], [9.34, 9.518, 21.045], [6.649, 9.831, 17.741], [9.203, 2.548, 21.036], [2.378, 9.529, 24.672], [5.183, 9.52, 24.622], [2.697, 4.273, 22.848], [10.477, 4.284, 22.662], [4.061, 9.492, 21.031], [6.582, 2.467, 20.851], [2.379, 6.023, 24.666], [7.952, 0.774, 22.861], [6.478, 0.772, 24.248], [7.624, 9.525, 24.678], [0.028, 4.149, 20.526], [10.483, 0.776, 22.665], [7.168, 7.886, 17.449], [10.429, 2.536, 24.616], [2.702, 0.774, 22.857], [4.091, 5.995, 20.972], [5.233, 7.766, 22.663], [7.955, 7.778, 22.867], [2.918, 9.342, 19.142], [1.205, 2.345, 20.52], [9.089, 6.194, 16.393], [5.226, 4.27, 22.656], [2.372, 2.528, 24.667], [4.339, 7.78, 18.894], [5.349, 0.787, 20.482], [9.426, 1.12, 18.828], [2.774, 2.66, 19.315], [10.485, 7.79, 22.672], [1.874, 7.522, 19.818], [7.949, 4.28, 22.855], [3.817, 6.023, 23.139], [7.62, 2.525, 24.667], [9.067, 6.028, 23.151], [1.229, 4.277, 24.245], [3.076, 6.037, 19.041], [5.232, 0.767, 22.66], [1.116, 9.94, 19.808], [5.182, 6.016, 24.617], [5.436, 7.787, 20.605], [6.496, 1.184, 18.662], [0.008, 7.968, 20.388], [9.094, 8.108, 16.635], [5.178, 2.524, 24.614], [9.808, 7.959, 18.504], [5.358, 10.093, 16.35], [1.235, 7.778, 24.255], [1.229, 0.777, 24.25], [6.583, 6.144, 20.466], [3.818, 9.524, 23.144], [7.625, 6.021, 24.676], [9.062, 2.529, 23.142], [6.745, 4.047, 18.83], [10.434, 9.536, 24.636], [3.813, 2.524, 23.137], [4.078, 2.549, 20.997], [3.784, 0.776, 19.146], [6.364, 9.453, 19.893], [7.924, 2.484, 19.315], [2.429, 9.505, 17.268], [6.475, 4.273, 24.244], [10.346, 0.767, 20.549], [9.071, 9.529, 23.156], [2.703, 7.776, 22.86], [5.493, 4.268, 20.506], [1.604, 4.627, 19.399], [9.695, 6.083, 20.786], [0.518, 0.381, 16.924], [8.29, 10.159, 16.677], [3.836, 7.886, 15.462], [0.699, 4.7, 16.619], [2.802, 6.131, 17.14], [9.406, 3.981, 18.882], [4.213, 4.409, 12.024], [1.748, 4.984, 12.692], [10.22, 9.092, 15.323], [8.195, 0.319, 14.369], [4.153, 1.843, 15.746], [1.888, 0.861, 14.657], [8.018, 5.938, 18.614], [5.739, 2.235, 12.45], [2.047, 2.229, 17.532], [0.781, 8.821, 12.801], [9.618, 0.482, 12.418], [2.105, 6.628, 13.922]]}, "structure_after_r2SCAN": {"cell_angstrom": [10.5, 10.5, 30.0], "elements": "O Si O O O O O O Si Si O O O Si O O O Si O O Si O O O Si Si O Si Si Si Si O O O O O O Si Si O Si O Si O O O O O Si Si O O O Si O O O Si O O Si O Si O O Si Si O O O O O Hf O O O Hf O O O O O O O O O Hf O Hf O O O O O O O Hf O O O O O Hf O Hf O O O Hf O Hf Hf Hf O O O Hf O Hf Hf O O O Hf Hf O Hf O Hf O O Hf O O O Hf O Hf Hf Hf O Hf O O La O Ra Ra O O O La O La Ra O La O O Ra O O", "tags": "110000110001111101010001101100011000100010010101110001001001010101101000212111222211222212122122111221111212222212121111211221222122111112122111111111111111111111", "positions_angstrom": [[7.48, 2.706, 14.253], [0.753, 1.176, 9.405], [7.84, 9.416, 5.79], [8.157, 5.403, 7.579], [1.144, 0.239, 6.036], [3.814, 4.537, 5.777], [6.277, 8.886, 10.531], [6.698, 0.91, 9.854], [5.002, 1.686, 6.312], [2.759, 5.348, 6.74], [5.724, 2.92, 5.566], [2.222, 3.679, 14.308], [4.269, 10.457, 9.822], [4.579, 2.874, 11.519], [8.435, 2.961, 11.766], [5.489, 7.021, 12.32], [7.448, 3.324, 9.087], [9.84, 2.133, 11.793], [1.737, 1.59, 8.158], [1.683, 0.258, 10.389], [8.158, 5.497, 5.951], [0.932, 2.723, 5.838], [3.029, 6.828, 6.158], [9.203, 5.329, 9.794], [9.333, 6.702, 10.72], [9.995, 9.21, 8.842], [9.833, 8.232, 10.137], [1.142, 2.456, 14.191], [6.322, 9.556, 6.356], [4.019, 7.942, 6.774], [8.679, 4.283, 8.629], [5.406, 5.735, 10.086], [0.448, 2.89, 12.738], [1.177, 5.092, 6.638], [6.14, 9.698, 7.974], [0.122, 8.522, 5.793], [3.305, 9.73, 12.246], [4.744, 5.787, 8.636], [5.435, 4.437, 6.02], [9.903, 0.354, 8.891], [5.524, 5.527, 11.694], [5.652, 0.36, 5.695], [0.051, 3.935, 6.416], [6.743, 4.74, 12.391], [9.838, 3.474, 7.811], [5.094, 3.072, 10.023], [8.956, 8.503, 7.829], [3.357, 1.851, 11.558], [3.213, 0.244, 11.054], [6.226, 2.299, 9.173], [4.578, 7.365, 8.21], [5.369, 8.294, 5.942], [9.338, 4.465, 5.462], [6.731, 8.097, 11.88], [8.583, 6.984, 5.551], [2.973, 9.179, 6.683], [0.062, 2.327, 10.315], [1.333, 9.26, 6.64], [5.412, 1.902, 7.857], [10.468, 2.524, 15.314], [9.041, 8.372, 6.208], [7.096, 9.025, 13.114], [1.845, 1.586, 6.539], [-0.038, 6.406, 11.796], [5.596, 4.886, 7.583], [7.19, 3.212, 12.784], [5.826, 10.055, 9.536], [3.397, 1.702, 6.129], [7.884, 7.06, 11.358], [3.217, 5.222, 8.322], [0.969, 8.95, 8.197], [6.674, 5.241, 5.322], [6.787, 8.246, 24.004], [4.415, 4.678, 18.717], [10.743, 6.507, 24.377], [9.662, 9.994, 20.815], [6.889, 10.243, 17.524], [9.488, 3.012, 20.804], [2.685, 10.004, 24.424], [5.49, 9.995, 24.373], [3.004, 4.748, 22.6], [10.784, 4.759, 22.414], [4.331, 9.967, 20.785], [6.865, 2.916, 20.631], [2.686, 6.498, 24.418], [8.26, 1.249, 22.613], [6.786, 1.247, 24.0], [7.932, 10.0, 24.43], [0.336, 4.607, 20.263], [10.79, 1.25, 22.417], [7.396, 8.286, 17.28], [10.736, 3.011, 24.368], [3.01, 1.248, 22.609], [4.362, 6.474, 20.732], [5.54, 8.24, 22.415], [8.262, 8.253, 22.619], [3.195, 9.822, 18.836], [1.502, 2.819, 20.289], [9.317, 6.569, 16.255], [5.533, 4.745, 22.407], [2.68, 3.003, 24.419], [4.622, 8.272, 18.625], [5.628, 1.251, 20.228], [9.708, 1.592, 18.614], [3.048, 3.154, 19.055], [10.792, 8.264, 22.424], [2.174, 8.009, 19.552], [8.256, 4.754, 22.607], [4.124, 6.498, 22.89], [7.927, 3.0, 24.419], [9.374, 6.503, 22.903], [1.536, 4.752, 23.997], [3.36, 6.518, 18.724], [5.539, 1.242, 22.412], [1.393, 10.424, 19.491], [5.489, 6.491, 24.369], [5.687, 8.246, 20.352], [6.772, 1.614, 18.434], [0.325, 8.438, 20.14], [9.278, 8.473, 16.471], [5.485, 2.998, 24.366], [10.096, 8.405, 18.299], [5.909, 10.507, 15.875], [1.542, 8.253, 24.007], [1.536, 1.252, 24.002], [6.845, 6.608, 20.251], [4.125, 9.999, 22.896], [7.932, 6.496, 24.428], [9.37, 3.004, 22.894], [7.03, 4.505, 18.635], [10.742, 10.011, 24.388], [4.12, 2.999, 22.889], [4.359, 3.021, 20.752], [4.089, 1.246, 18.873], [6.648, 9.91, 19.701], [8.194, 2.931, 19.09], [2.752, 10.026, 16.97], [6.782, 4.748, 23.995], [10.653, 1.237, 20.297], [9.378, 10.004, 22.908], [3.01, 8.251, 22.612], [5.762, 4.741, 20.259], [1.906, 5.1, 19.152], [9.994, 6.548, 20.55], [0.683, 0.801, 16.692], [8.583, 10.578, 16.646], [4.004, 8.319, 14.98], [0.974, 5.056, 16.299], [3.075, 6.625, 16.862], [9.702, 4.414, 18.654], [4.24, 4.46, 11.985], [1.804, 5.19, 12.495], [10.125, 9.476, 15.006], [8.059, 0.383, 14.278], [4.243, 2.048, 15.536], [1.892, 1.054, 14.44], [8.342, 6.358, 18.451], [5.798, 2.341, 12.434], [2.273, 2.653, 17.342], [0.768, 8.988, 12.699], [9.561, 0.676, 12.37], [2.145, 6.771, 13.769]]}, "run_times": ["melt and quench of 2 cells with the learned potential PET-MAD, 64 runs (162 atoms): 2,928 to 5,736 s each on 4 vCPUs (AMD EPYC, Intel Xeon).", "r²SCAN relaxation, 128 runs (162 atoms): 255 to 2,929 s each on 16 vCPUs (AMD EPYC, Intel Xeon).", "HSE06 single point, 4 runs (162 atoms): 498 to 577 s each on 16 vCPUs (AMD EPYC)."]}